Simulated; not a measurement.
{"formula": "BiMg2SbO6", "space_group": "R3", "property": "electronic permittivity and Born charges", "method": {"name": "HSE06 perturbation theory, with the ions held, on the structure from r²SCAN", "program": "dft", "known_error": "In our tests of HSE06 on 19 crystals without moments, the electronic permittivity was typically 2% from the measured one, and at worst 35% too low."}, "notes": ["The indices and the reflectance, at normal incidence, hold well below the gap and above the vibrations, and the polarisability is by Clausius and Mossotti's relation. A single permittivity is a mean over directions, and the single index and the reflectance follow from the mean electronic permittivity. The principal indices are listed lowest first, and the birefringence is their spread.", "Tensors have x along a and y in the plane of a and b, and a Born tensor is that of the atom at its site's listed position, with a row for each direction of the field. An element's sites are numbered in the structure's order.", "The structure's stability wasn't tested in HSE06.", "The values leave out spin–orbit coupling.", "The remaining notes are on the crystal's structure and ground state.", "With spin–orbit coupling a gap in r²SCAN is usually too narrow, so it needn't be nearer the real one than the gap without."], "structure": {"cell": {"a": 5.369, "c": 14.557}, "sites": [["Bi", "3a", 0, 0, 0], ["Mg", "3a", 0, 0, 0.2142], ["Mg", "3a", 0, 0, 0.7261], ["Sb", "3a", 0, 0, 0.5196], ["O", "9b", 0.0004, 0.344, 0.7901], ["O", "9b", 0.0754, 0.7097, 0.2788]], "relaxed_in": "r²SCAN", "starting_structure": "a calculated one from the Alexandria database"}, "values": {"electronic_permittivity": 4.27, "refractive_index": 2.07, "principal_refractive_indices": [2.064, 2.067, 2.067], "birefringence": 0.003, "reflectance_below_the_gap": 0.121, "electronic_polarisability_Å3_per_formula_unit": 15.1, "electronic_permittivity_tensor": [[4.27, 0, 0], [0, 4.27, 0], [0, 0, 4.26]], "born_charges_e": [{"site": "Bi", "mean": 4.59, "tensor": [[4.84, 0.49, 0], [-0.49, 4.84, 0], [0, 0, 4.11]]}, {"site": "Mg1", "mean": 2.09, "tensor": [[2.11, 0.28, 0], [-0.28, 2.11, 0], [0, 0, 2.04]]}, {"site": "Mg2", "mean": 2.14, "tensor": [[2.19, -0.2, 0], [0.2, 2.19, 0], [0, 0, 2.05]]}, {"site": "Sb", "mean": 5.07, "tensor": [[4.91, -1.12, 0], [1.12, 4.91, 0], [0, 0, 5.38]]}, {"site": "O1", "mean": -2.31, "tensor": [[-2.41, -0.25, 0.81], [-0.36, -2.09, 0.22], [0.88, 0.32, -2.41]]}, {"site": "O2", "mean": -2.33, "tensor": [[-2.55, -0.49, 0.72], [-0.76, -2.31, 0.58], [0.69, 0.75, -2.11]]}]}, "ground_state": {"method": "r²SCAN", "program": "dft", "energy_above_hull_meV_per_atom": 48, "magnetic_order": "none"}, "notes_on_the_results": {"notes": ["The remaining notes are on the crystal's structure and ground state.", "Without spin–orbit coupling, a wide gap in r²SCAN of an oxide of Bi is typically within about 10% of the measured edge of absorption."]}, "run_times": {"this_property": ["HSE06 single point (10 atoms, 25 k-points): 10 s on 16 vCPUs (Intel Xeon).", "HSE06 DFPT permittivity and Born charges with their ground state (10 atoms, 25 k-points, further k-points of its own for the field's response): 23 s on 16 vCPUs (AMD EPYC).", "Together these used 8.8 vCPU-minutes."]}}